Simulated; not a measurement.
{"formula": "Ba2Au3Sn4Ge", "space_group": "P-4m2", "property": "plasma frequency and Fermi velocity", "method": {"name": "r²SCAN", "program": "The DFT code and BoltzTraP2 26.3.1", "known_error": "In our tests on 28 metals, its plasma frequencies missed the measured ones by 13% in the median and were mostly too high, most of all in the magnets Fe and FeSn, at 1.7 and 2.6 times the measured."}, "notes": ["BoltzTraP2 interpolated the bands from 3410 irreducible k-points. The sums over the Fermi surface are at 300 K, without spin–orbit coupling. The plasma frequency is Drude's, unscreened. All electrons are taken to have one mean free path λ, which isn't calculated. Correlations that make electrons heavier are left out."], "structure": {"cell": {"a": 4.884, "c": 11.114}, "sites": [["Ba", "2g", 0, 0.5, 0.2437], ["Au", "1a", 0, 0, 0], ["Au", "2g", 0, 0.5, 0.6282], ["Sn", "1c", 0.5, 0.5, 0.5], ["Sn", "1d", 0, 0, 0.5], ["Sn", "2g", 0, 0.5, 0.8742], ["Ge", "1b", 0.5, 0.5, 0]], "relaxed_in": "r²SCAN", "starting_structure": "a calculated one from the Alexandria database"}, "values": {"plasma_frequency_eV": 3.62, "rms_fermi_velocity_1e5_m_per_s": 5.53, "resistivity_times_mean_free_path_1e-16_ohm_m2": 23.1, "lowest_plasma_frequency_eV": 2.17, "highest_plasma_frequency_eV": 4.16, "resistivity_times_mean_free_path_along_best_axis_1e-16_ohm_m2": 18.2, "resistivity_times_mean_free_path_along_worst_axis_1e-16_ohm_m2": 50.2}, "ground_state": {"method": "r²SCAN", "program": "dft", "energy_above_hull_meV_per_atom": 13, "magnetic_order": "none"}, "notes_on_the_results": {"notes": ["The plasma frequency is 4.16 eV in the ab plane and 2.17 along c, with a root mean square of 3.62. On their own k-mesh, these sums have 0.43 states per eV and atom at the Fermi level.", "The resistivity times λ is 18.2 × 10⁻¹⁶ Ω m² in the ab plane and 50.2 along c, with a harmonic mean of 23.1."]}, "run_times": {"this_property": ["r²SCAN single point with band energies (10 atoms, 192 k-points, bands at 40 k-points): 36 s on 4 vCPUs (AMD EPYC).", "r²SCAN single point with band energies, 12 runs (10 atoms, 192 k-points): from 11 s (bands at 90 k-points) to 84 s (bands at 1,320 k-points) on 16 vCPUs (AMD EPYC), summing to 8.3 min.", "BoltzTraP2, band interpolation and Boltzmann transport, 5 runs (10 atoms, 4 bands): from 3 s (216 irreducible k-points) to 14 s (1,320 irreducible k-points) on 4 vCPUs (AMD EPYC), summing to 30 s.", "BoltzTraP2, band interpolation and Boltzmann transport (10 atoms, 4 bands, 3,410 irreducible k-points): 67 s on 32 vCPUs (AMD EPYC).", "Together these used 2.9 vCPU-hours."]}}